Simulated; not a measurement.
{"formula": "V6Mo3Cr", "space_group": "P2_1/m", "property": "magnetic moments under pressure", "method": {"name": "r²SCAN, from cells of slightly less and more volume with the shape and atoms relaxed, at 0 K", "program": "dft", "known_error": "In our tests of r²SCAN on three strongly magnetic metals, the net moment's fall with pressure was within 12% of the measured one in two of them, but three times too small in YFe₂, and in 29 crystals whose d ln m/d ln V was 1 or more, another meta-GGA found no magnetic order in half, and typically differed by a factor of two in the rest."}, "notes": ["The remaining notes are on the crystal's structure and ground state.", "r²SCAN puts the magnetic metals Cr, Fe and Co too low in energy beside many of their compounds, so one that has been made can seem unstable, most of all where that element is among its competing phases.", "r²SCAN can give a metal moments that are too large, or that the real one lacks, and can choose the wrong order."], "structure": {"cell": {"a": 7.418, "b": 4.225, "c": 9.188, "beta": 106.24}, "sites": [["V", "2e", 0.0497, 0.25, 0.3974], ["V", "2e", 0.1485, 0.25, 0.7059], ["V", "2e", 0.2442, 0.25, 1.0008], ["V", "2e", 0.4504, 0.25, 0.6008], ["V", "2e", 0.6514, 0.25, 0.1968], ["V", "2e", 0.8544, 0.25, 0.803], ["Mo", "2e", 0.3461, 0.25, 0.2999], ["Mo", "2e", 0.5492, 0.25, 0.8992], ["Mo", "2e", 0.757, 0.25, 0.4964], ["Cr", "2e", 0.9504, 0.25, 0.0975]], "relaxed_in": "r²SCAN", "starting_structure": "a calculated one from the Alexandria database"}, "values": {"log_moment_slope_with_log_volume": 11.4, "hydrostatic_bulk_modulus_GPa": 167}, "ground_state": {"method": "r²SCAN", "program": "dft", "energy_above_hull_meV_per_atom": 31, "magnetic_order": "ferrimagnetic"}, "notes_on_the_results": {"notes": ["With 2% less and more volume (steps of 0.02 in ln V), and the shape and atoms relaxed, in the same magnetic order, the pressure changes by +3.43 and −3.24 GPa, which is a bulk modulus of 167 GPa. Each 1% of volume changes a by 0.40%, b by 0.26% and c by 0.38%, and the angles too.", "The integral of the spin density's size, which is 0.49 μB per atom, changes by −26.18% when squeezed and by +19.41% when stretched, so d ln m/d ln V is 11.40. The net moment changes by −0.321 and +0.168 μB per formula unit."]}, "run_times": {"this_property": ["r²SCAN relaxation in a fixed cell, 9 runs (20 atoms, 320 k-points, spin-polarised): from 2.4 min (2 steps) to 5.6 min (5 steps) on 16 vCPUs (Intel Xeon), summing to 32 min."]}}